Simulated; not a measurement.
{"formula": "Ca2Cr3O8", "space_group": "P-1", "property": "magnetic ordering temperature, exchange couplings and magnons", "method": {"name": "r²SCAN+U (U = 1 eV on Cr) fit to collinear orders' energies, with a classical Monte Carlo", "program": "The DFT code and UppASD 6.0.2", "known_error": "On oxides and fluorides with a U it was mostly too low, and came within a quarter of the measured ordering temperature for 7 of 9 in our first test but only 1 of 11 in a second, where it gave 0.1 to 2 times the measured one, and it was far too high for a ferromagnetic iodide."}, "notes": ["The couplings are from the energies of collinear orders, with the relaxed crystal held. 26 runs were made, in cells of up to 26 atoms. The k-meshes have 72 to 150 points.", "The Curie–Weiss temperature is much rougher than an ordering temperature, and can have the wrong sign where couplings compete.", "A coupling's neighbours are the number of such pairs that an atom of its first site has, on average.", "With the same couplings, quantum spins S would have mean-field and Curie–Weiss temperatures (S + 1)/S times as large as these classical ones.", "With a U the couplings and magnons may still be too strong. Classical spins order too low, which can hide that in the temperature.", "An element's sites are numbered as they come in the structure.", "The remaining notes are on the crystal's structure and ground state.", "r²SCAN+U can choose the wrong magnetic order, or give one to a crystal that really has none.", "With a U, an order of the d orbitals can distort a crystal far more than it really does."], "caution": "Some of these results are doubtful; see the notes after them.", "structure": {"cell": {"a": 4.985, "b": 5.915, "c": 6.242, "alpha": 61.92, "beta": 72.04, "gamma": 89.63}, "sites": [["Ca", "2i", 0.1707, 0.723, 0.5475], ["Cr", "1a", 0, 0, 0], ["Cr", "2i", 0.4896, 0.2631, 0.9958], ["O", "2i", 0.1051, 0.6841, 0.1921], ["O", "2i", 0.1124, 0.1176, 0.2048], ["O", "2i", 0.408, 0.0969, 0.8022], ["O", "2i", 0.4621, 0.5917, 0.7924]], "relaxed_in": "r²SCAN+U (U = 1 eV on Cr)", "starting_structure": "a calculated one from the Alexandria database"}, "values": {"curie_temperature_K": 132, "mean_field_temperature_K": 300, "curie_weiss_temperature_K": 298, "model_keeps_the_order": true, "magnon_bandwidth_meV": 139, "spin_wave_stiffness_meV_Å2": 53, "exchange_stiffness_pJ_per_m": 0.83, "mean_spins_with_what_they_induce_μB": {"Cr1": 2.0, "Cr2": 2.0}, "chief_couplings": [{"pair": "Cr2–Cr2", "distance_Å": 2.83, "neighbours": 1, "J_meV": 42.3}, {"pair": "Cr2–Cr2", "distance_Å": 3.09, "neighbours": 1, "J_meV": 6.8}, {"pair": "Cr2–Cr2", "distance_Å": 4.98, "neighbours": 2, "J_meV": 1.1}, {"pair": "Cr2–Cr2", "distance_Å": 5.78, "neighbours": 1, "J_meV": -0.9}, {"pair": "Cr2–Cr2", "distance_Å": 5.91, "neighbours": 2, "J_meV": -0.9}, {"pair": "Cr1–Cr2", "distance_Å": 2.89, "neighbours": 2, "J_meV": 12.3}, {"pair": "Cr1–Cr2", "distance_Å": 2.97, "neighbours": 2, "J_meV": 18.7}, {"pair": "Cr1–Cr2", "distance_Å": 4.99, "neighbours": 2, "J_meV": 1.0}, {"pair": "Cr1–Cr2", "distance_Å": 5.08, "neighbours": 2, "J_meV": 1.0}, {"pair": "Cr1–Cr2", "distance_Å": 5.38, "neighbours": 2, "J_meV": 0.35}]}, "ground_state": {"method": "r²SCAN+U", "program": "dft", "energy_above_hull_meV_per_atom": 63, "magnetic_order": "ferromagnetic"}, "notes_on_the_results": {"notes": ["They are fitted to E = −Σ J e·e over pairs of unit vectors, so a positive J favours parallel spins. There are 16 couplings, out to 5.9 Å, which take in those of longer bonds. Of the couplings, 6 are too small to tell from none, and taken as none. The fit has no separate term for one bond within that reach, at 5.85 Å, so its coupling is either missing or taken in by others. The fit misses the energies by 0.24 meV per spin, where those energies span 69 meV per spin.", "All of one atom's couplings add up to: Cr1 +66.9, Cr2 +82.1 meV.", "In the model this order is stable against every small turn, so no spiral, canting or other order lies lower.", "In one direction its order has next to no stiffness, since its layers or chains are hardly coupled or since couplings cancel, and a lone layer or chain of such spins never quite orders. So the Monte Carlo's figure is only an estimate: the temperature at which the order spreads across the finite sample that was simulated, or across one of its layers. Whether and where the real crystal orders would depend on its anisotropy and on quantum fluctuations, which are left out.", "The magnons are from linear spin-wave theory without anisotropy. Their stiffness is the geometric mean of three principal values that run from 6.1 to 180 meV Å².", "The remaining notes are on the crystal's structure and ground state.", "The crystal's relaxation began in space group C2/m with 13 atoms in the primitive cell, and didn't keep that symmetry.", "Learned potentials relaxed some other structures of this formula and put them higher, and DFT didn't calculate them, so one may still be lower.", "In our tests on oxides of tetravalent or pentavalent Cr, so narrow a gap in r²SCAN with a U was typically a quarter of HSE06's. So it may be several times too narrow, though the only one that we could set against measurement was too wide."]}, "run_times": {"this_property": ["r²SCAN+U single point, 26 runs (spin-polarised): from 16 s (13 atoms, 150 k-points) to 46 s (26 atoms, 75 k-points) on 16 vCPUs (AMD EPYC), summing to 10 min.", "UppASD, classical Heisenberg Monte Carlo temperature scan with the model's ground state and spin waves (3 spins and 17 couplings per cell, supercells of some thousands of spins): 26 s on 16 vCPUs (AMD EPYC).", "Together these used 2.8 vCPU-hours."]}}